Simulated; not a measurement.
{"formula": "Na2CaRuCl8", "space_group": "P2/m", "property": "Bader charges", "method": {"name": "r²SCAN+rVV10, with Bader's analysis of the density", "program": "our DFT code", "known_error": "In our tests on over 100 crystals, our DFT code's and VASP's mean charges of an element differed by 0.01 e in the median, and by about 0.3 e at most, in perchlorates, where our DFT code's match a calculation with all the electrons."}, "notes": ["Sites are numbered by element in the order of the structure's list, and are given only where an element's atoms differ by 0.05 e or more.", "A Bader charge is not an oxidation state: in a salt it's usually smaller, and in an alloy it also counts how the atoms share the space.", "Our own script averages the atoms' charges, and gives any maximum of the density on a bond between two like atoms of a non-metal or metalloid to those atoms.", "The remaining notes are on the crystal's structure and ground state.", "Without a U, the gap in r²SCAN+rVV10 of a compound with moments on an open d shell can be several times too narrow.", "r²SCAN+rVV10 can choose the wrong magnetic order, or give one to a crystal that really has none."], "caution": "The crystal's structure or ground state is in some doubt; see the notes after the results.", "values": {"mean_charges_e": {"Na": 0.88, "Ca": 1.61, "Ru": 1.44, "Cl": -0.6}, "charges_of_unlike_sites_e": {"Cl1": -0.81, "Cl2": -0.49, "Cl3": -0.55}, "mean_basin_volumes_Å3": {"Na": 9.2, "Ca": 13.6, "Ru": 12.6, "Cl": 31.6}}, "structure": {"cell": {"a": 6.002, "b": 7.898, "c": 6.285, "beta": 90.84}, "sites": [["Na", "2i", 0, 0.2496, 0], ["Ca", "1g", 0.5, 0, 0.5], ["Ru", "1h", 0.5, 0.5, 0.5], ["Cl", "2m", 0.2367, 0, 0.1666], ["Cl", "2n", 0.2849, 0.5, 0.1929], ["Cl", "4o", 0.2715, 0.2878, 0.6443]], "relaxed_in": "r²SCAN+rVV10", "starting_structure": "a calculated one from the Alexandria database"}, "ground_state": {"method": "r²SCAN+rVV10", "program": "our DFT code", "energy_above_hull_meV_per_atom": 64, "magnetic_order": "antiferromagnetic"}, "notes_on_the_results": {"notes": ["The remaining notes are on the crystal's structure and ground state.", "The ground state leaves out spin–orbit coupling, which is strong on Ru, and can change or remove the moments, and with them the order and any gap."]}, "run_times": {"this_property": ["Our DFT code, r²SCAN+rVV10 single point with Bader charges (24 atoms, 72 k-points, spin-polarised): 86 s on 16 vCPUs (Intel Xeon)."]}}